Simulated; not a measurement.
{"formula": "ZrAuB", "space_group": "Cmcm", "property": "plasma frequency and Fermi velocity", "method": {"name": "r²SCAN", "program": "The DFT code and BoltzTraP2 26.3.1", "known_error": "In our tests on 28 metals, its plasma frequencies missed the measured ones by 13% in the median and were mostly too high, most of all in the magnets Fe and FeSn, at 1.7 and 2.6 times the measured."}, "notes": ["BoltzTraP2 interpolated the bands from 402 irreducible k-points. The sums over the Fermi surface are at 300 K, without spin–orbit coupling. The plasma frequency is Drude's, unscreened. All electrons are taken to have one mean free path λ, which isn't calculated. Correlations that make electrons heavier are left out."], "structure": {"cell": {"a": 3.607, "b": 14.801, "c": 3.242}, "sites": [["Zr", "4c", 0, 0.0901, 0.25], ["Au", "4c", 0, 0.3006, 0.25], ["B", "4c", 0, 0.4727, 0.25]], "relaxed_in": "r²SCAN", "starting_structure": "a calculated one from the Alexandria database"}, "values": {"plasma_frequency_eV": 4.13, "rms_fermi_velocity_1e5_m_per_s": 6.11, "resistivity_times_mean_free_path_1e-16_ohm_m2": 18.4, "lowest_plasma_frequency_eV": 2.31, "highest_plasma_frequency_eV": 5.06, "resistivity_times_mean_free_path_along_best_axis_1e-16_ohm_m2": 12.1, "resistivity_times_mean_free_path_along_worst_axis_1e-16_ohm_m2": 54.1}, "ground_state": {"method": "r²SCAN", "program": "dft", "energy_above_hull_meV_per_atom": 75, "magnetic_order": "none"}, "notes_on_the_results": {"notes": ["The plasma frequency is 5.06 eV along a, 4.51 along c and 2.31 along b, with a root mean square of 4.13. On their own k-mesh, these sums have 0.25 states per eV and atom at the Fermi level.", "The resistivity times λ is 12.1 × 10⁻¹⁶ Ω m² along a, 16.2 along c and 54.1 along b, with a harmonic mean of 18.4."]}, "run_times": {"this_property": ["r²SCAN single point with band energies, 2 runs (6 atoms, 512 k-points): 13 s (bands at 162 k-points) and 29 s (bands at 320 k-points) on 4 vCPUs (AMD EPYC).", "r²SCAN single point with band energies (6 atoms, 512 k-points, bands at 402 k-points): 8 s on 16 vCPUs (AMD EPYC).", "BoltzTraP2, band interpolation and Boltzmann transport, 2 runs (6 atoms, 4 bands): 7 s (402 irreducible k-points) and 8 s (162 irreducible k-points) on 4 vCPUs (AMD EPYC).", "Together these used 5.9 vCPU-minutes."]}}